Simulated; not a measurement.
{"formula": "Ba3Sn2P4", "space_group": "P2_1/c", "property": "vacancy", "of": {"defect": "P vacancy", "site": ["P", "4e", 0.4905, 0.2028, 0.7919], "charge": 0}, "method": {"name": "r²SCAN+rVV10 supercell, relaxed in a fixed cell", "program": "dft", "known_error": "In 25 pure metals the vacancy's energy was 0.3 eV from the measured one on average and up to 1.1 eV off, and five vacancies other than O's in compounds with a gap were 0.2 to 1.1 eV too low; no alloy or metallic compound was checked, and of magnetic compounds only two oxides, whose O vacancies were 0.3 and 0.9 eV too high."}, "notes": ["It is in a supercell of 108 atoms that repeats every 13.0 Å.", "In the compound the chemical potential of P is at most its element's, and wherever it is lower, the vacancy costs less by as much.", "Only the neutral defect was calculated, though in a crystal with a gap a charged one may cost less.", "An element's sites are numbered in the order in which the structure lists them.", "The values leave out spin–orbit coupling."], "caution": "The crystal's structure or ground state is in some doubt; see the notes after the results.", "values": {"formation_energy_with_its_atom_put_in_its_element_eV": 1.58, "the_same_with_no_atom_moved_eV": 1.88, "element_as": "black P (space group Cmce; measured enthalpies usually start from red P or else from white P, which lies higher)", "change_of_net_moment_muB": 1.0}, "structure": {"cell": {"a": 7.915, "b": 19.515, "c": 7.745, "beta": 112.54}, "sites": [["Ba", "4e", 0.2082, 0.1823, 0.0068], ["Ba", "4e", 0.2604, 0.0664, 0.5129], ["Ba", "4e", 0.2633, 0.5597, 0.5092], ["Sn", "4e", 0.2098, 0.6217, 0.0214], ["Sn", "4e", 0.3158, 0.7421, 0.8919], ["P", "4e", 0.0014, 0.553, 0.7528], ["P", "4e", 0.0425, 0.682, 0.2125], ["P", "4e", 0.4933, 0.5647, 0.243], ["P", "4e", 0.4905, 0.2028, 0.7919]], "relaxed_in": "r²SCAN+rVV10", "starting_structure": "a calculated one from the Materials Project"}, "ground_state": {"method": "r²SCAN+rVV10", "program": "dft", "energy_above_hull_meV_per_atom": 0, "magnetic_order": "none"}, "notes_on_the_results": {"notes": ["Of the sites that DFT relaxed, the cheapest is P4.", "Relaxing moves the nearest atoms: 2 Sn by 0.19 Å inwards on average.", "The crystal's gap in r²SCAN+rVV10 is 1.08 eV, and the vacancy leaves 1.0 empty states in it, about 0.5 eV above the valence band. Its filled levels lie up to about 0.2 eV above the valence band, so any electrons that it frees lie there or lower.", "A learned potential (PET-OMat) gave DFT its first guesses, and found no other low minimum by pushing the atoms around this vacancy. Also relaxed: P2, 0.16 eV higher (its largest move is Sn's 0.25 Å and its highest filled level lies about 0.4 eV above the valence band); P1, 0.20 eV higher (its largest move is Sn's 0.31 Å and its highest filled level lies about 1.2 eV above the valence band); P3, 0.25 eV higher (its largest move is Sn's 0.29 Å and its highest filled level lies about 1.2 eV above the valence band).", "The remaining notes are on the crystal's structure and ground state.", "At its size, the gap in r²SCAN+rVV10 is typically 20 to 40% too narrow, by our tests, and can be under half the real one."]}, "run_times": {"this_property": ["The learned potential PET-OMat, relaxations of a supercell with a vacancy (107 atoms, 4 defect positions): 72 s on 16 vCPUs (Intel Xeon).", "r²SCAN+rVV10 relaxation in a fixed cell, 8 runs (3 k-points): from 52 s (107 atoms, spin-polarised, 4 steps) to 98 s (107 atoms, 7 steps) on 16 vCPUs, summing to 10 min.", "r²SCAN+rVV10 single point, 16 runs: from 21 s (36 atoms, 18 k-points) to 2.6 min (107 atoms, 3 k-points, spin-polarised) on 16 vCPUs, summing to 22 min.", "Together these used 8.7 vCPU-hours.", "Its runs, timed or not, include those on the perfect crystal, but not any shared ones behind its element's energy."]}}